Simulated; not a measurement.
{"formula": "Na6PtF12", "space_group": "P-1", "property": "electric field gradients and quadrupole couplings", "method": {"name": "r²SCAN", "program": "dft", "known_error": "In our tests on 74 crystals, none a known magnet or with a U, 83 quadrupole couplings lay typically 10% from the measured ones, but small ones can be far off, and in four salts with nearly degenerate d orbitals Fe's Mössbauer splittings were mostly 1.6 to 3 times too large."}, "notes": ["The gradients are for atoms at rest. Vzz is the tensor's principal value of largest size. A coupling is the size of eQVzz/h, for the isotope's tabulated quadrupole moment Q (Stone, IAEA, INDC(NDS)-0833, 2021). A site's number counts its element's sites in the structure's order.", "Spin–orbit coupling is left out, which can move the gradients at and beside Pt. In our tests it moved some heavy elements' by next to nothing, and Bi's in Bi₂Se₃ by over half.", "The gradients are those of the magnetic state, whose order, uneven filling of the orbitals or slight distortion can give a site a gradient or an asymmetry that the structure's symmetry forbids. Where it makes a site's atoms differ, the largest is given. An NQR line leaves out the hyperfine field of that order, which would split it.", "The remaining notes are on the crystal's structure and ground state.", "Where the moments lie on non-metals, the gap in r²SCAN can be far narrower than a hybrid functional's.", "With spin–orbit coupling a gap in r²SCAN is usually too narrow, so it needn't be nearer the real one than the gap without.", "r²SCAN can choose the wrong magnetic order, or give one to a crystal that really has none."], "caution": "The crystal's structure or ground state is in some doubt; see the notes after the results.", "structure": {"cell": {"a": 6.372, "b": 6.442, "c": 6.531, "alpha": 102.28, "beta": 94.16, "gamma": 99.81}, "sites": [["Na", "2i", 0.1614, 0.284, 0.609], ["Na", "2i", 0.3055, 0.6022, 0.125], ["Na", "2i", 0.3836, 0.8289, 0.7054], ["Pt", "1a", 0, 0, 0], ["F", "2i", 0.0353, 0.9369, 0.7008], ["F", "2i", 0.046, 0.298, 0.9714], ["F", "2i", 0.128, 0.5589, 0.4364], ["F", "2i", 0.3013, 0.9881, 0.0522], ["F", "2i", 0.413, 0.5351, 0.8025], ["F", "2i", 0.4706, 0.1448, 0.5929]], "relaxed_in": "r²SCAN", "starting_structure": "a calculated one from the Alexandria database"}, "values": {"sites": {"Na1": {"Vzz_1e21_V_per_m2": 1.19, "asymmetry": 0.76, "Vzz_axis": "at 89° to its shortest bond (to F)", "isotope": "23Na", "quadrupole_coupling_size_MHz": 3.0, "highest_NQR_line_MHz": 1.64}, "Na2": {"Vzz_1e21_V_per_m2": 0.91, "asymmetry": 0.33, "Vzz_axis": "at 76° to its shortest bond (to F)", "isotope": "23Na", "quadrupole_coupling_size_MHz": 2.3, "highest_NQR_line_MHz": 1.17}, "Na3": {"Vzz_1e21_V_per_m2": -1.45, "asymmetry": 0.42, "Vzz_axis": "towards a neighbouring F", "isotope": "23Na", "quadrupole_coupling_size_MHz": 3.65, "highest_NQR_line_MHz": 1.88}, "Pt": {"Vzz_1e21_V_per_m2": null}, "F1": {"Vzz_1e21_V_per_m2": 20.7, "asymmetry": 0.04}, "F2": {"Vzz_1e21_V_per_m2": 20.9, "asymmetry": 0.03}, "F3": {"Vzz_1e21_V_per_m2": 25.8, "asymmetry": 0.06}, "F4": {"Vzz_1e21_V_per_m2": 21.0, "asymmetry": 0.05}, "F5": {"Vzz_1e21_V_per_m2": 4.58, "asymmetry": 0.29}, "F6": {"Vzz_1e21_V_per_m2": 21.2, "asymmetry": 0.02}}}, "ground_state": {"method": "r²SCAN", "program": "dft", "energy_above_hull_meV_per_atom": 33, "magnetic_order": "antiferromagnetic", "kind_of_order_is_decided_in_this_method": false}, "notes_on_the_results": {"notes": ["In 10²¹ V/m², Vzz comes out as −4.32 (asymmetry 0.78) at Pt. That isn't given as a value, since it's what is left of large parts that cancel, on which our codes have disagreed.", "The remaining notes are on the crystal's structure and ground state.", "The crystal's relaxation began in space group R-3 with 19 atoms in the primitive cell, and didn't keep that symmetry.", "The magnetic order is undecided, since the lowest states are too close to rank with confidence.", "Against the structure on which the magnetic orders were first compared, the lowest one's relaxation strains the crystal by up to 5.6% and shifts atoms by up to 0.24 Å.", "The ground state's band edges weren't searched for again with spin–orbit coupling, so its gap with that may be too wide."]}, "run_times": {"this_property": ["r²SCAN single point with electric field gradients (38 atoms, 6×6×6 k-mesh, spin-polarised): 2.4 min on 16 vCPUs (Intel Xeon)."]}}